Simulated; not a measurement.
{"formula": "Ta6Nb5Au", "space_group": "Immm", "property": "plasma frequency and Fermi velocity", "method": {"name": "r²SCAN", "program": "The DFT code and BoltzTraP2 26.3.1", "known_error": "In our tests on 28 metals, its plasma frequencies missed the measured ones by 13% in the median and were mostly too high, most of all in the magnets Fe and FeSn, at 1.7 and 2.6 times the measured."}, "notes": ["BoltzTraP2 interpolated the bands from 8092 irreducible k-points. The sums over the Fermi surface are at 300 K, without spin–orbit coupling. The plasma frequency is Drude's, unscreened. All electrons are taken to have one mean free path λ, which isn't calculated. Correlations that make electrons heavier are left out."], "values": {"plasma_frequency_eV": 3.95, "rms_fermi_velocity_1e5_m_per_s": 3.28, "resistivity_times_mean_free_path_1e-16_ohm_m2": 11.3, "lowest_plasma_frequency_eV": 3.64, "highest_plasma_frequency_eV": 4.13, "resistivity_times_mean_free_path_along_best_axis_1e-16_ohm_m2": 10.5, "resistivity_times_mean_free_path_along_worst_axis_1e-16_ohm_m2": 12.7}, "structure": {"cell": {"a": 4.766, "b": 9.245, "c": 9.766}, "sites": [["Ta", "4g", 0, 0.2477, 0], ["Ta", "8l", 0, 0.2528, 0.3298], ["Nb", "2b", 0, 0.5, 0.5], ["Nb", "4i", 0, 0, 0.1673], ["Nb", "4j", 0.5, 0, 0.3322], ["Au", "2c", 0.5, 0.5, 0]], "relaxed_in": "r²SCAN", "starting_structure": "a calculated one from the Alexandria database"}, "ground_state": {"method": "r²SCAN", "program": "dft", "energy_above_hull_meV_per_atom": 35, "magnetic_order": "none"}, "notes_on_the_results": {"notes": ["The plasma frequency is 4.13 eV along b, 4.06 along a and 3.64 along c, with a root mean square of 3.95. On their own k-mesh, these sums have 0.99 states per eV and atom at the Fermi level.", "The resistivity times λ is 10.5 × 10⁻¹⁶ Ω m² along b, 10.9 along a and 12.7 along c, with a harmonic mean of 11.3."]}, "run_times": {"this_property": ["r²SCAN single point with band energies, 19 runs (12 atoms, 256 k-points): from 9 s (bands at 72 k-points) to 47 s (bands at 989 k-points) on 16 vCPUs (AMD EPYC), summing to 10 min.", "BoltzTraP2, band interpolation and Boltzmann transport, 5 runs (12 atoms, 9 bands): from 3 s (72 irreducible k-points) to 58 s (2,966 irreducible k-points) on 4 vCPUs (AMD EPYC), summing to 80 s.", "BoltzTraP2, band interpolation and Boltzmann transport (12 atoms, 9 bands, 8,092 irreducible k-points): 3.7 min on 32 vCPUs (AMD EPYC).", "Together these used 4.8 vCPU-hours."]}}